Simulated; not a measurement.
{"formula": "Ag2HgI4", "space_group": "P-42m", "property": "band gap under pressure", "method": {"name": "r²SCAN+rVV10, from cells of slightly less and more volume with the shape and atoms relaxed, at 0 K", "program": "dft", "known_error": "In our tests of r²SCAN on nine mostly stiff crystals without moments, the gap's dE/d ln V was on average 1.0 eV from the measured one and its dE/dP 7 meV per GPa, though a soft crystal's error per GPa can be many times that."}, "notes": ["The slopes leave out spin–orbit coupling, which can change them.", "The remaining notes are on the crystal's structure and ground state.", "r²SCAN+rVV10 puts Cu's and Ag's filled d levels too high, so such a compound's gap is typically 1 to 2 eV too narrow, and can close.", "With spin–orbit coupling a gap in r²SCAN+rVV10 is usually too narrow, so it needn't be nearer the real one than the gap without."], "caution": "Some of these results are doubtful; see the notes after them.", "values": {"gap_slope_with_pressure_meV_per_GPa": -40.6, "gap_slope_with_log_volume_eV": 0.79, "least_direct_gap_slope_with_log_volume_eV": 0.79, "hydrostatic_bulk_modulus_GPa": 19.4}, "structure": {"cell": {"a": 6.369, "c": 6.322}, "sites": [["Ag", "2e", 0.5, 0, 0], ["Hg", "1b", 0.5, 0.5, 0.5], ["I", "4n", 0.2319, 0.2319, 0.2668]], "relaxed_in": "r²SCAN+rVV10", "starting_structure": "a calculated one from the Materials Project"}, "ground_state": {"method": "r²SCAN+rVV10", "program": "dft", "energy_above_hull_meV_per_atom": 9, "band_gap_eV": 1.36, "band_gap_with_spin_orbit_eV": 1.14, "magnetic_order": "none"}, "notes_on_the_results": {"notes": ["With 2% less and more volume (steps of 0.02 in ln V), and the shape and atoms relaxed, the pressure changes by +0.41 and −0.37 GPa, which is a bulk modulus of 19.4 GPa. Each 1% of volume changes a by 0.43% and c by 0.14%.", "The r²SCAN+rVV10 gap changes by −16 meV when squeezed and by +16 meV when stretched, so dE/d ln V is 0.79 eV and dE/dP is −40.6 meV per GPa.", "The gap stays direct, so the least direct gap has nearly the same slope.", "A slope of under 1 eV in the volume is within the method's error, so even its sign is unsure."]}, "run_times": {"this_property": ["r²SCAN+rVV10 relaxation in a fixed cell, 5 runs (7 atoms, 150 k-points): from 8 s (1 step) to 16 s (4 steps) on 16 vCPUs (AMD EPYC), summing to 58 s.", "r²SCAN+rVV10 single point with band energies, 3 runs (7 atoms, 36 k-points, bands at 52 k-points): 21 to 22 s each on 4 vCPUs (AMD EPYC), summing to 65 s.", "Together these used 20 vCPU-minutes."]}}